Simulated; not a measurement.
{"formula": "Au8Al2Bi", "space_group": "C2/m", "property": "electric field gradients and quadrupole couplings", "method": {"name": "r²SCAN", "program": "dft", "known_error": "These runs use's own PAW data, which differ from the ground state's."}, "notes": ["Spin–orbit coupling is left out, which can move the gradients at and beside Au and Bi. In our tests it moved some heavy elements' by next to nothing, and Bi's in Bi₂Se₃ by over half."], "caution": "Some of these results are doubtful; see the notes after them.", "values": {"sites": {"Au1": {"Vzz_1e21_V_per_m2": 9.64, "asymmetry": 0.45, "isotope": "197Au", "quadrupole_coupling_size_MHz": 127, "highest_NQR_line_MHz": 65.9}, "Au2": {"Vzz_1e21_V_per_m2": -4.76, "asymmetry": 0.32, "isotope": "197Au", "quadrupole_coupling_size_MHz": 63.0, "highest_NQR_line_MHz": 32.0}, "Au3": {"Vzz_1e21_V_per_m2": 17.7, "asymmetry": 0.52, "isotope": "197Au", "quadrupole_coupling_size_MHz": 234, "highest_NQR_line_MHz": 122}, "Au4": {"Vzz_1e21_V_per_m2": -5.06, "asymmetry": 0.76, "isotope": "197Au", "quadrupole_coupling_size_MHz": 67.0, "highest_NQR_line_MHz": 36.6}, "Al": {"Vzz_1e21_V_per_m2": -1.28, "asymmetry": 0.37, "isotope": "27Al", "quadrupole_coupling_size_MHz": 4.54, "highest_NQR_line_MHz": 1.33}, "Bi": {"Vzz_1e21_V_per_m2": 18.2, "asymmetry": 0.32, "Vzz_axis": "at 67° to its shortest bond (to Au)", "isotope": "209Bi", "quadrupole_coupling_size_MHz": 186, "highest_NQR_line_MHz": 30.7}}}, "structure": {"cell": {"a": 16.79, "b": 3.769, "c": 6.734, "beta": 107.44}, "sites": [["Au", "4i", 0.0987, 0, 0.455], ["Au", "4i", 0.18, 0, 0.9393], ["Au", "4i", 0.3229, 0, 0.7347], ["Au", "4i", 0.4468, 0, 0.286], ["Al", "4i", 0.2923, 0, 0.3297], ["Bi", "2a", 0, 0, 0]], "relaxed_in": "r²SCAN", "starting_structure": "a calculated one from the Alexandria database"}, "ground_state": {"method": "r²SCAN", "program": "dft", "energy_above_hull_meV_per_atom": 52, "magnetic_order": "none"}, "notes_on_the_results": {"notes": ["The gradients are for atoms at rest. Vzz is the tensor's principal value of largest size. A coupling is the size of eQVzz/h, for the isotope's tabulated quadrupole moment Q (Stone, IAEA, INDC(NDS)-0833, 2021, and for Bi arXiv:2503.19488). A site's number counts its element's sites in the structure's order.", "At Bi, a coarser mesh of k-points changes the gradient by 10%.", "By Löwdin's projections in the DFT code, Bi's p orbital along the axis of Vzz holds 1.11 electrons, and the two across it 1.13 each on average. These counts move charge from anions to cations, so they compare only between sites with like neighbours, and to about 0.03 electron. In our tests an imbalance of under 0.2 electron followed the gradient poorly.", "The gradient at Au1, Au2, Au3 and Au4 is less sure than the known error says. Those of linear gold(I) were 11 to 38% too small, and those of square-planar gold(III) up to 1.9 mm/s off, most of all where the measured one is near zero.", "At Au1, Au2, Au3, Au4 and Al, a coarser mesh of k-points may change the gradient by up to a quarter, or by 0.04 × 10²¹ V/m² where it is small."]}, "run_times": {"this_property": ["r²SCAN single point with electric field gradients (11 atoms, 1,080 k-points): 49 s on 16 vCPUs (Intel Xeon).", "r²SCAN single point with electric field gradients on a coarser k-mesh as a check (11 atoms, 480 k-points): 52 s on 4 vCPUs (Intel Xeon).", "r²SCAN single point (11 atoms, 450 k-points): 21 s on 16 vCPUs (AMD EPYC).", "Together these used 22 vCPU-minutes."]}}